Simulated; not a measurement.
{"formula": "MgCdSn2P4", "space_group": "I-4", "property": "second-order optical susceptibility", "method": {"name": "r²SCAN perturbation theory to third order, for the electrons at low frequency with the ions held, on the structure from r²SCAN+rVV10", "program": "The DFT code, with our own scripts for the figures over directions", "known_error": "In our tests on CdTe, ZnGeP₂, GaAs and ZnO, whose gaps in r²SCAN are under 1.5 eV, the largest entries were 1.2, 1.2, 1.35 and 3.2 times those measured with infrared light (ZnO's by Zu et al., arXiv:2304.14532), and a smaller entry was far rougher."}, "notes": ["The response has local fields but no excitons, and keeps r²SCAN's own gap, which is about 1.4 eV on its k-mesh, though a mesh can miss the band edges.", "d is half of χ⁽²⁾, in Voigt's notation with x, y and z along a, b and c. Symmetry, and Kleinman's at low frequency, gives the entries that aren't listed, and all change sign in the inverted crystal.", "A powder's d is Kurtz and Perry's root mean square over orientations, which ignores phase matching. The largest d is a size, without its sign.", "Miller's ratio is the powder's d over the cube of the mean linear susceptibility.", "A direction in square brackets is a lattice vector's.", "The values leave out spin–orbit coupling.", "The remaining notes are on the crystal's structure and ground state.", "The gap in r²SCAN+rVV10 is typically 20 to 30% too narrow, by our tests."], "caution": "Some of these results are doubtful; see the notes after them.", "structure": {"cell": {"a": 5.9, "c": 11.491}, "sites": [["Mg", "2a", 0, 0, 0], ["Cd", "2c", 0, 0.5, 0.25], ["Sn", "2b", 0, 0, 0.5], ["Sn", "2d", 0, 0.5, 0.75], ["P", "8g", 0.2447, 0.2529, 0.6236]], "relaxed_in": "r²SCAN+rVV10", "starting_structure": "a calculated one from the Open Quantum Materials Database"}, "values": {"powder_d_pm_per_V": 65.0, "largest_d_with_pump_and_harmonic_polarised_alike_pm_per_V": 88.8, "light_polarised_for_that_d": "along [221]", "d_pm_per_V": {"d14": 76.9, "d31": 1.15}, "refractive_indices_for_light_polarised": {"across c": 3.012, "along c": 3.067}, "miller_ratio_pm_per_V": 0.119}, "ground_state": {"method": "r²SCAN+rVV10", "program": "dft", "energy_above_hull_meV_per_atom": 0, "magnetic_order": "none"}, "notes_on_the_results": {"notes": ["The k-points, the basis and the real-space grids leave an error of up to about 6% of the largest entry of χ⁽²⁾. That is the program's own bound, whose part from the k-points was 2 to 25 times the true error in our tests."]}, "run_times": {"this_property": ["r²SCAN DFPT Raman tensors and χ⁽²⁾ with their ground state (8 atoms, 4×4×4 k-mesh, 640-point k-mesh for the field's response in a reduced basis): 79 min on 16 vCPUs (Intel Xeon)."]}}